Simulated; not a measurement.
{"property": "migration barrier of a dopant or an impurity", "host": "GaN", "host_structure": "wurtzite", "guest": "Ge", "defect": "interstitial Ge", "charge": 2, "unpaired_electrons": 0, "choice_of_charge": "A rough first look in r²SCAN tried the charges +4, +2 and 0. This one was taken as the lowest of those over part of the gap. It needn't be the stable one at a given Fermi level.", "definition": "The highest point of the lowest path that was found on which the guest can travel without end in at least one direction, counted from the defect's lowest form (a form is a relaxed local minimum), at a fixed charge and spin. As for diffusion in equilibrium, the path needn't pass through that form, though a guest that starts there has to get out of it first. The guest may take a host atom's site while that atom stays beside it (within 3.3 Å for the lowest form, unless the path has a lower one, and about 4.7 Å on the way, or 0.3 Å more in the larger cell). It leaves out the energy to form the defect, and any trapping at others.", "method": "Plane-wave PAW DFT in our DFT code, on the host's r²SCAN lattice, with the supercell fixed and all atoms free. Forms were relaxed from many starts and joined by climbing-image elastic bands, in r²SCAN at 420 eV, in 96 sites with one mean-value k-point. The search then went on from its low forms and hops in 300 sites with one mean-value k-point. In all it took 87 relaxations and 72 bands in r²SCAN. r²SCAN's barrier is from single points on the deciding structures, at 520 eV with 2×2×2 k-points. HSE06's adds to each of those the change from r²SCAN to HSE06 in the 96-site cell, where both relaxed the forms and the bands. HSE06 had no search of its own. The barrier has no spin polarisation. Single points at 420 eV, with the searches' k-points, then tested the lowest form and the highest saddle against r²SCAN's triplet and, if that lay under 2.5 eV above, against a start with opposite spins. Warnings about magnetism can come from those. A charged cell has a uniform background, and no correction, which would nearly cancel in a barrier. There is no zero-point, thermal, spin–orbit or added dispersion term.", "known_errors": "Against measured barriers of interstitials, r²SCAN missed 13 in covalent semiconductors, mostly silicon, by 0.11 eV on average (at worst 0.75 too low); 5 of H, Li and He in TiO₂, SnO₂ and In₂O₃ by 0.42 eV on average (at worst 1.15 too low); and 10 loosely measured ones, most in nitrides, by 0.43 eV on average (at worst 1.15 too low). HSE06 did about as well. None was of a halogen or in HfO₂, ZrO₂ or Al₂O₃, and a measured barrier can include trapping or be along a harder direction. The search can miss a lower form or path. A second one, with other random starts and twice the effort, moved 3 of 97 barriers by over 0.1 eV. VASP, on the same structures, came within 0.02 eV of 18 r²SCAN barriers of closed-shell defects in hosts with a gap, on average, and 0.11 at worst.", "migration_barrier_eV": {"r2SCAN": 0.75, "HSE06": 0.85}, "r2SCAN_barrier_is_for_travel": "within the (0 0 1) plane", "directions": {"about": "These are r²SCAN's as relaxed, and those by extent count from form A. Directions and planes are in the conventional cell, and stand for their equivalents, which together may span more dimensions than one path does. All but the lowest had a lighter search, and so are upper bounds.", "r2SCAN_barriers_by_extent_of_travel_eV": {"within the (0 0 1) plane": 0.75, "in all three dimensions": 1.24}}, "path": {"about": "Structures and energies here are r²SCAN's as relaxed, before the final single points, and energies count from form A. A letter stands for all of a form's copies by symmetry, and a hop may be taken either way. Up to five of the lowest forms are listed, with those on the path. Other atoms than those named may lie well off their sites.", "forms": {"A": {"r2SCAN_energy_eV": 0.0, "is": "Ge between the sites. Nearest to the guest are 1 N at 1.85 Å and 2 N at 2.06 to 2.07 Å."}, "B": {"r2SCAN_energy_eV": 0.06, "is": "Ge 0.4 Å from a site of Ga, with a displaced Ga atom 2.2 Å from it. Nearest to the guest are 3 N at 1.87 to 1.91 Å and 1 Ga at 2.24 Å."}, "C": {"r2SCAN_energy_eV": 0.48, "is": "Ge on a site of Ga, with a displaced Ga atom 2.6 Å from it. Nearest to the guest are 4 N at 1.86 to 1.98 Å."}, "D": {"r2SCAN_energy_eV": 0.55, "is": "Ge 0.3 Å from a site of Ga, with a displaced Ga atom 2.5 Å from it. Nearest to the guest are 4 N at 1.83 to 1.95 Å."}, "E": {"r2SCAN_energy_eV": 0.57, "is": "Ge on a site of Ga, with a displaced Ga atom 2.8 Å from it. Nearest to the guest are 4 N at 1.86 to 1.92 Å."}, "F": {"r2SCAN_energy_eV": 0.69, "is": "Ge 0.8 Å from a site of Ga, with a displaced Ga atom 2.2 Å from it. Nearest to the guest are 2 N at 1.80 to 1.85 Å and 1 Ga at 2.19 Å."}}, "hops": [{"hop": 1, "between": ["A", "F"], "largest_moves": "Ge by 1.5 Å and Ga by 1.1 Å", "r2SCAN_energies_along_it_eV": [0.0, 0.16, 0.53, 0.75, 0.68], "is_the_highest": true}, {"hop": 2, "between": ["A", "A"], "largest_moves": "Ge by 0.6 Å", "r2SCAN_energies_along_it_eV": [0.0, 0.1, 0.11, 0.1, 0.0]}], "a_sequence_of_hops_that_repeats": [1, 1, 2], "at_the_highest_saddle": "Nearest to the guest are 2 N at 1.83 to 1.89 Å and 1 Ga at 2.26 Å."}, "r2SCAN_as_relaxed_by_sites_in_the_supercell_eV": {"96": 0.76, "300": 0.75, "96, for the larger cell's form and saddle": 0.77}, "structures": {"about": "The cells are the host's r²SCAN ones. The atoms are those within 4.5 Å of the guest, in Å from it, as r²SCAN relaxed them. The saddle needn't lie beside the lowest form.", "space_group": "P6_3mc (186)", "conventional_cell_ang": [[3.183, 0.0, 0.0], [-1.591, 2.757, 0.0], [0.0, 0.0, 5.183]], "supercell_ang": [[0.0, 0.0, 15.55], [15.915, 0.0, 0.0], [-7.957, 13.783, 0.0]], "lowest_form": ["Ge 0.00 0.00 0.00", "N 1.22 -0.71 1.19", "N -0.26 1.92 0.71", "N -1.80 -0.73 0.71", "Ga 1.25 -0.72 -1.91", "Ga 1.46 1.24 1.62", "Ga -0.35 -1.89 1.62", "Ga -0.31 2.08 -1.43", "Ga -1.96 -0.77 -1.43", "Ga -1.99 1.15 1.44", "N 1.33 1.21 -2.08", "N -0.39 -1.76 -2.08", "N -1.92 1.11 -1.95", "N 2.91 2.03 0.70", "N -0.31 -3.53 0.70", "Ga 2.90 -1.68 1.39", "Ga 2.89 2.04 -1.28", "Ga -0.32 -3.53 -1.28", "N 2.88 -1.66 -1.94", "N 1.31 1.15 3.48", "N -0.34 -1.71 3.48", "N -1.90 1.10 3.34", "N -3.50 2.02 0.69", "Ga -0.30 3.88 1.34", "Ga -3.51 -1.68 1.34", "Ga -3.51 2.02 -1.28", "Ga 1.30 -0.75 3.97", "N -0.31 3.90 -1.92", "N -3.54 -1.68 -1.92", "Ga -0.38 -1.72 -4.02", "Ga 1.30 1.19 -4.02"], "highest_saddle": ["Ge 0.00 0.00 0.00", "N -0.54 -0.60 1.64", "N -0.53 1.36 -1.20", "Ga -0.32 -1.46 -1.69", "Ga 1.21 2.17 -0.67", "N 1.07 1.96 1.31", "Ga -0.57 1.28 2.21", "Ga 1.13 -1.70 2.02", "Ga 2.73 -0.81 -0.69", "N 1.46 -2.02 -1.59", "N 2.67 -0.78 1.28", "Ga -2.17 2.13 -0.58", "N -2.14 -1.80 -1.39", "N 2.69 1.06 -1.30", "N -2.12 2.05 1.37", "Ga -2.13 -1.68 2.00", "Ga -0.48 1.12 -3.19", "Ga 2.70 1.06 1.96", "Ga -3.64 -0.75 -0.64", "N -0.44 -0.83 -3.68", "N 1.10 -3.50 1.29", "Ga 1.20 -3.67 -0.65", "N -3.66 -0.74 1.31", "N -3.65 1.09 -1.26", "Ga 1.38 -1.84 -3.51", "Ga -2.09 -3.60 -0.63", "N -0.49 1.13 4.07", "N -2.07 -3.49 1.31", "N 1.13 3.94 -1.29", "Ga -3.69 1.09 1.99", "Ga 2.73 1.08 -3.26", "Ga -2.23 -1.77 -3.39", "N 1.11 -1.68 3.95", "N 1.11 1.99 -3.84", "Ga 1.11 3.87 1.96"]}, "warnings_in_any_run_including_those_set_aside": {"cutoff_below_recommended": "The cutoff of 420 eV is below the recommended 500 eV.", "neb_end_point": "The last end point is at least 0.617 eV higher than another geometry on the same side of the energy maximum, so the barrier from this end point is underestimated.", "lost_moment": "An atom or the cell lost its initial magnetic moment."}, "run_times": ["a first look at one charge, with several r²SCAN relaxations side by side, in our DFT code (97 atoms): 220 s on 16 vCPUs (AMD EPYC).", "a stretch of the search, which is many r²SCAN relaxations and elastic bands, in our DFT code, 4 runs (97 to 301 atoms): 556 to 6,483 s each on 16 vCPUs (AMD EPYC).", "r²SCAN single point, in our DFT code, 2 runs (97 atoms): 17 to 22 s each on 16 vCPUs (AMD EPYC).", "r²SCAN single point, at the higher cutoff and on the finer mesh, in our DFT code, 4 runs (301 atoms): 401 to 482 s each on 16 vCPUs (AMD EPYC).", "relaxations in r²SCAN and then in HSE06, in our DFT code, 2 runs (97 atoms): 98 to 99 s each on 16 vCPUs (AMD EPYC).", "elastic bands in r²SCAN and then in HSE06, with their ends' relaxations, in our DFT code, 2 runs (97 atoms): 583 to 644 s each on 16 vCPUs (AMD EPYC).", "HSE06 single point, in our DFT code (97 atoms): 77 s on 16 vCPUs (AMD EPYC).", "r²SCAN single points that test a closed shell against spin-polarised states, in our DFT code (301 atoms): 963 s on 16 vCPUs (AMD EPYC).", "r²SCAN and HSE06 single points that test a closed shell against spin-polarised states, in our DFT code, 2 runs (97 atoms): 435 to 475 s each on 16 vCPUs (AMD EPYC)."]}